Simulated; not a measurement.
{"formula": "RhSb2", "space_group": "P2_1/c", "property": "Seebeck coefficient against doping and temperature", "of": {"carriers": "holes"}, "method": {"name": "Boltzmann equation at a constant relaxation time, on HSE06's bands with spin–orbit coupling, as our own script fitted them to its levels and r²SCAN's", "program": "The DFT code and BoltzTraP2 26.3.1", "known_error": "In our tests on five undoped semimetals at 300 K, it had the wrong sign in two, and missed the measured coefficients by 8 to 79 μV/K, while it gave another, Fe₂VAl, a false gap of about 1 eV. In later tests with the DFT code on ScAs and WSi₂, whose bands overlap by over 1 eV, it had the right signs, and missed their small coefficients by up to 7 μV/K. In our tests on 16 doped crystals with gaps under 1 eV in r²SCAN, it missed 66 measured coefficients by 20 μV/K in the median, and nine in ten by under 70."}, "notes": ["BoltzTraP2 interpolated the bands from 592 k-points that symmetry leaves distinct, and misses further points near the edges by about 3 meV.", "In an intermetallic compound of a transition metal, HSE06 can make the gap far too wide.", "The undoped values hang on the gap, and the coefficient above all on the assumption that electrons and holes have the same relaxation time.", "Each mass is that of one parabolic band with as many holes and the same conductivity or Seebeck coefficient. Those are of the holes alone, and count the undoped crystal's own among them.", "The values without an axis are for grains of all orientations side by side. In so low a symmetry the axes are the conductivity's principal ones, which are found anew at each doping and temperature.", "While one sign of carrier conducts, the coefficient depends on how the relaxation time changes with energy, and not on its length. The second set of values has scattering in proportion to the density of states, which in doped crystals missed measurements by more, nearly always falling short, and sometimes had the wrong sign.", "Doping only moves the Fermi level in the static crystal's bands, which is crude at 10²¹ per cm³. Phonon drag and polarons are left out, and whether the crystal can be so doped or so heated isn't calculated."], "caution": "Some of these results are doubtful; see the notes after them.", "structure": {"cell": {"a": 6.661, "b": 6.606, "c": 6.738, "beta": 116.21}, "sites": [["Rh", "4e", 0.2288, -0.0001, 0.2133], ["Sb", "4e", 0.1552, 0.1378, 0.8252], ["Sb", "4e", 0.349, 0.6357, 0.1274]], "relaxed_in": "r²SCAN", "starting_structure": "a measured one from the Crystallography Open Database"}, "values": {"net_doping_per_cm3": [1e+18, 1e+19, 1e+20, 1e+21], "seebeck_coefficient_microvolt_per_K": {"300 K": [245, 248, 112, 44], "600 K": [42, 143, 192, 79], "900 K": [22, 49, 185, 109]}, "seebeck_coefficient_with_scattering_by_density_of_states_microvolt_per_K": {"300 K": [180, 183, 44, 2], "600 K": [66, 116, 105, 16], "900 K": [61, 72, 113, 35]}, "seebeck_coefficient_by_axis_microvolt_per_K": {"best conducting": {"300 K": [261, 241, 99, 42], "600 K": [25, 126, 173, 80], "900 K": [-18, 10, 160, 111]}, "second": {"300 K": [336, 250, 109, 52], "600 K": [-29, 224, 194, 88], "900 K": [1, 29, 217, 116]}, "third": {"300 K": [87, 272, 145, 38], "600 K": [162, 90, 224, 69], "900 K": [126, 146, 189, 97]}}, "conductivity_over_relaxation_time_1e18_per_ohm_m_s": {"300 K": [0.15, 0.89, 8.3, 70], "600 K": [1.6, 1.8, 8.1, 66], "900 K": [5.6, 5.7, 9.2, 61]}, "conductivity_over_relaxation_time_by_axis_1e18_per_ohm_m_s": {"best conducting": {"300 K": [0.23, 1.4, 12, 86], "600 K": [2.3, 2.6, 11, 80], "900 K": [7.7, 7.8, 12, 74]}, "second": {"300 K": [0.12, 0.82, 7.6, 63], "600 K": [1.4, 1.5, 7.3, 62], "900 K": [5.1, 5.1, 8.0, 58]}, "third": {"300 K": [0.095, 0.43, 5.3, 60], "600 K": [1.1, 1.4, 6.0, 56], "900 K": [4.1, 4.2, 7.8, 51]}}, "undoped_seebeck_coefficient_microvolt_per_K": {"300 K": 60, "600 K": 29, "900 K": 19}, "undoped_seebeck_coefficient_with_scattering_by_density_of_states_microvolt_per_K": {"300 K": 26, "600 K": 59, "900 K": 60}, "undoped_seebeck_coefficient_by_axis_microvolt_per_K": {"best conducting": {"300 K": 19, "600 K": 12, "900 K": -21}, "second": {"300 K": -19, "600 K": -43, "900 K": -2}, "third": {"300 K": 240, "600 K": 152, "900 K": 123}}, "undoped_conductivity_over_relaxation_time_1e18_per_ohm_m_s": {"300 K": 0.12, "600 K": 1.6, "900 K": 5.6}, "undoped_conductivity_over_relaxation_time_by_axis_1e18_per_ohm_m_s": {"best conducting": {"300 K": 0.18, "600 K": 2.3, "900 K": 7.7}, "second": {"300 K": 0.091, "600 K": 1.4, "900 K": 5.1}, "third": {"300 K": 0.08, "600 K": 1.1, "900 K": 4.0}}, "undoped_carriers_of_each_sign_per_cm3": {"300 K": 7.2e+17, "600 K": 1.1e+19, "900 K": 4.2e+19}, "fermi_level_below_the_valence_band_top_eV": {"300 K": [-0.06, 0.0, 0.11, 0.34], "600 K": [-0.06, -0.04, 0.07, 0.32], "900 K": [-0.06, -0.05, 0.03, 0.29]}, "conductivity_mass_in_electron_masses": {"300 K": [0.31, 0.32, 0.34, 0.4], "600 K": [0.34, 0.34, 0.35, 0.43], "900 K": [0.38, 0.38, 0.38, 0.46]}, "seebeck_mass_in_electron_masses": {"300 K": [0.67, 0.69, 0.89, 1.5], "600 K": [0.9, 0.91, 1.0, 1.4], "900 K": [1.1, 1.1, 1.1, 1.3]}, "highest_power_factor_over_relaxation_time_1e10_W_per_m_K2_s": {"300 K": 13, "600 K": 43, "900 K": 74}, "doping_at_that_power_factor_per_cm3": {"300 K": 1e+21, "600 K": 7e+20, "900 K": 7e+20}, "seebeck_coefficient_at_that_power_factor_microvolt_per_K": {"300 K": 44, "600 K": 95, "900 K": 125}, "with_a_coefficient_of_at_least_100_microvolt_per_K": {"highest_power_factor_over_relaxation_time_1e10_W_per_m_K2_s": {"300 K": 11, "600 K": 42}, "doping_at_that_power_factor_per_cm3": {"300 K": 1e+20, "600 K": 6e+20}, "seebeck_coefficient_at_that_power_factor_microvolt_per_K": {"300 K": 101, "600 K": 101}}, "gap_of_these_bands_eV": 0.14}, "ground_state": {"method": "r²SCAN", "program": "dft", "energy_above_hull_meV_per_atom": 0, "magnetic_order": "none"}, "notes_on_the_results": {"notes": ["The bands are r²SCAN's, corrected by a fit to HSE06's own levels at 51 k-points. Near the edges the fit misses a point that is left out of it by about 6 meV, on average.", "The bands have a gap of 0.14 eV, against a gap of 0.07 eV in r²SCAN with spin–orbit coupling. A narrow gap or an overlap can change much with the method, and these results with it. HSE06 was made self-consistent on a thin k-mesh, which can widen a narrow gap by about 0.05 eV.", "Within 0.3 eV of their top, the valence bands have maxima at a point near k = (0.22, 0, 0.28) (2 valleys), at a point near k = (0.45, 0, −0.27) (2 valleys, 0.11 eV lower), at a point near k = (0.28, 0, −0.42) (2 valleys, 0.14 eV lower), at a point near k = (0.52, 0.35, −0.08) (2 valleys, 0.27 eV lower) and further off at other points. Here k is in the reciprocal axes of the conventional cell. Valleys with a barrier of under 15 meV between them count as one.", "The undoped crystal's own electrons and holes change the coefficient by 10 μV/K or more up to 10¹⁸ per cm³ at 300 K, up to 10¹⁹ at 600 K and up to 10²⁰ at 900 K, and the second set's often at heavier doping and lower temperature too. Those values hang on the gap, and on giving electrons and holes the same relaxation time.", "The highest power factor is sought among the dopings of 10¹⁷ to 10²¹ per cm³ that give the coefficient the carriers' own sign, and leave the Fermi level within 0.5 eV of the gap. At 300 K it is still rising at one of those limits. At 300 and 600 K its coefficient is under 100 μV/K in size, so the carriers' own conduction of heat would leave a poor thermoelectric.", "The remaining notes are on the crystal's structure and ground state.", "In r²SCAN, a gap as narrow as this crystal's is often half the real one, or less."]}, "run_times": {"this_property": ["r²SCAN+SOC single point with band energies, 14 runs (12 atoms, 72 k-points): from 20 s (bands at 9 k-points) to 55 s (bands at 72 k-points) on 16 vCPUs (AMD EPYC), summing to 8.8 min.", "Gaussian-process model of a hybrid's correction to the bands, 4 runs: 3 s each on 4 vCPUs (AMD EPYC), summing to 12 s.", "HSE06+SOC single point with band energies, 6 runs (12 atoms, 20 k-points, light settings): from 1.8 min to 2.8 min (both of those: bands at 6 k-points) on 32 vCPUs (AMD EPYC), summing to 13 min.", "BoltzTraP2, band interpolation and Boltzmann transport (12 atoms, 8 bands, 592 irreducible k-points): 30 s on 4 vCPUs (AMD EPYC).", "BoltzTraP2, band interpolation and search for valleys (12 atoms, 8 bands, 592 irreducible k-points): 21 s on 4 vCPUs (AMD EPYC).", "Together these used 9.2 vCPU-hours."]}}